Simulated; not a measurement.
{"formula": "C8H18O12U", "space_group": "P-1", "property": "band gap", "method": {"name": "HSE06, without phonons or spin–orbit coupling, but for the values that name the coupling", "program": "dft", "known_error": "In our tests on crystals of molecules or rare-gas atoms, HSE06's gap was 2 to 4.6 eV narrower than our G₀W₀'s and 3.8 narrower than one measured band gap, though 0.3 above one edge of absorption."}, "notes": ["The change that spin–orbit coupling makes to the gap is from HSE06 made self-consistent with it.", "Coordinates of k are in the reciprocal axes of the conventional cell."], "values": {"band_gap_eV": 4.58, "gap_type": "direct", "valence_top_at": "zone-boundary point k = (−0.5, 0.5, 0.5)", "conduction_bottom_at": "zone-boundary point k = (−0.5, 0.5, 0.5)", "least_direct_gap_eV": 4.58, "band_gap_with_spin_orbit_eV": 4.41, "least_direct_gap_with_spin_orbit_eV": 4.41}, "structure": {"cell": {"a": 6.859, "b": 7.479, "c": 7.948, "alpha": 92.88, "beta": 116, "gamma": 98.61}, "sites": [["U", "1a", 0, 0, 0], ["H", "2i", 0.0539, 0.4193, 0.7362], ["H", "2i", 0.1898, 0.5675, 0.6346], ["H", "2i", 0.1916, 0.2006, 0.5291], ["H", "2i", 0.2533, 0.4911, 0.2146], ["H", "2i", 0.3398, 0.5224, 0.8663], ["H", "2i", 0.344, 0.0285, 0.5433], ["H", "2i", 0.3588, 0.1421, 0.754], ["H", "2i", 0.4478, 0.2195, 0.2744], ["H", "2i", 0.5006, 0.139, 0.1137], ["C", "2i", 0.1186, 0.7027, 0.8349], ["C", "2i", 0.1775, 0.5414, 0.7641], ["C", "2i", 0.3475, 0.1578, 0.615], ["C", "2i", 0.4683, 0.7, 0.374], ["O", "2i", 0.0726, 0.8935, 0.2081], ["O", "2i", 0.0723, 0.306, 0.1734], ["O", "2i", 0.2525, 0.8539, 0.9034], ["O", "2i", 0.3653, 0.5922, 0.2122], ["O", "2i", 0.3799, 0.1646, 0.1404], ["O", "2i", 0.4175, 0.6806, 0.5031]], "relaxed_in": "r²SCAN+rVV10", "starting_structure": "a measured one from the Crystallography Open Database"}, "ground_state": {"method": "r²SCAN+rVV10", "program": "dft", "energy_above_hull_meV_per_atom": 90, "band_gap_eV": 2.74, "band_gap_with_spin_orbit_eV": 2.54, "magnetic_order": "none"}, "notes_on_the_results": {"notes": ["The valence bands are as high at a point near k = (−0.4, 0.26, 0.45), to within 0.01 eV.", "The conduction bands are as low at the zone-boundary point k = (0.5, 0, 0), to within 0.01 eV.", "A uranyl group also absorbs light from about 2.5 eV (Skrodzki et al., 2018, Sci. Rep. 8, 11629), by an excitation within the group, which a band gap leaves out.", "The remaining notes are on the crystal's structure and ground state.", "Its volume ends 9% smaller than in the measured structure from which it began. The calculation leaves out thermal and zero-point expansion."]}, "run_times": {"this_property": ["HSE06 single point with band energies, 2 runs (39 atoms): 66 s (12 k-points, bands at 4 k-points) and 5.8 min (36 k-points, bands at 9 k-points) on 16 vCPUs (AMD EPYC).", "HSE06+SOC single point with band energies (39 atoms, 12 k-points, bands at 4 k-points): 34 min on 16 vCPUs (Intel Xeon).", "Together these used 11 vCPU-hours."]}}